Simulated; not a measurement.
{"formula": "Rb2AgFeBr6", "space_group": "Fm-3m", "property": "band gap", "method": {"name": "HSE06, without phonons or spin–orbit coupling", "program": "dft", "known_error": "In our tests on 44 magnetic insulators of 3d metals, HSE06 missed the measured gap, mostly an edge of absorption, by 0.7 eV on average, and was usually too wide."}, "notes": ["Whether the gap is direct is judged in the zone of the magnetic cell, which is twice as large as the crystal's primitive cell and folds its bands.", "The remaining notes are on the crystal's structure and ground state.", "r²SCAN+U+rVV10 can choose the wrong magnetic order, or give one to a crystal that really has none."], "caution": "The crystal's structure or ground state is in some doubt; see the notes after the results.", "values": {"band_gap_eV": 1.51, "gap_type": "indirect", "least_direct_gap_eV": 1.6, "sizes_of_the_largest_moments_within_atomic_spheres_μB": {"Fe": 4.02}}, "structure": {"cell": {"a": 10.627}, "sites": [["Rb", "8c", 0.25, 0.25, 0.25], ["Ag", "4a", 0, 0, 0], ["Fe", "4b", 0.5, 0.5, 0.5], ["Br", "24e", 0.2596, 0, 0]], "relaxed_in": "r²SCAN+U+rVV10 (U = 2.5 eV on Fe)", "starting_structure": "a calculated one from the Alexandria database"}, "ground_state": {"method": "r²SCAN+U+rVV10", "program": "dft", "energy_above_hull_meV_per_atom": 6, "band_gap_eV": 0.7, "magnetic_order": "antiferromagnetic"}, "notes_on_the_results": {"notes": ["The remaining notes are on the crystal's structure and ground state.", "In its magnetic order, a distortion strains the crystal by up to 0.6% and shifts atoms by up to 0.02 Å, which is averaged out in the structure that is given."]}, "run_times": {"this_property": ["HSE06 single point with band energies (20 atoms, 18 k-points, bands at 4 k-points, spin-polarised): 1.7 min on 16 vCPUs (Intel Xeon)."]}}